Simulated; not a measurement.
{"property": "core-level binding energies and their shifts (XPS)", "surface": "bare InP(110)", "species": "SiH2I2 (diiodosilane), after a reaction on the surface. It is split into H2ISi (bonded to the surface's In and P) and I (bonded to the surface's In). Within the adsorbate 1 I–Si bond opened.", "structure_from": "r²SCAN+rVV10 in our DFT code relaxed it, after a search with a learned potential. That search was for the whole adsorbate and met this product on the way, so other products may lie lower, and the barrier to it wasn't calculated. In that functional it lies at -2.03 eV from the clean slab and the free adsorbate.", "series": ["Core levels of the products of the adsorption of the disubstituted silanes, SiH2X2, on bare InP(110), changing the group X", "Core levels of the products of the adsorption of SiH2I2 on the bare (110) faces of zinc-blende semiconductors, changing the compound"], "slab": "The slab was cut from the bulk crystal, with 5 atomic layers and a bare, relaxed back. The lowest 2 are held. Here its cell has 30 In, 30 P, Si, 2 H and 2 I in all, on 1.47 nm², which makes 0.68 of the added species per nm².", "definition": "A binding energy is the energy that takes one electron out of that atom's core shell, with the other electrons relaxed and the nuclei held, as in the main line of an X-ray photoelectron spectrum (XPS). It counts from the clean face's vacuum level, with the substrate's own lines held where they are on the clean face, as spectra are aligned in practice. A measured spectrum counts from the sample's Fermi level, and so lies several eV lower, so it's the distances between the lines here, the substrate's included, that compare with one. A shift is this line less the other, so that a positive one is a higher binding energy. Its initial-state part is the change in the depth of the shell's Kohn–Sham level without a hole, and its final-state part is the rest, which is negative where the hole is better screened. Satellites, multiplets and vibrations are left out.", "method": "Plane-wave PAW DFT in VASP 6.6.1, in r²SCAN, HSE06 and PBEsol, all on that one structure, with a cutoff of 450 eV, real-space projectors, Gaussian smearing of 0.05 eV, a shifted 2×2 mesh, and the Coulomb kernel cut off across the vacuum. The PAW files are In_d, P_GW, Si_GW, H and I. Each energy is the difference of two self-consistent total energies, with and without the hole (ΔSCF). The hole is spherical and has no spin, and the rest of the core is frozen. The runs have no spin. The electron leaves the slab. Our own classical correction turns the thin slab, with a hole in every cell, into a thick solid with one hole. It treats the hole as a charge in a layered dielectric (after Komsa and Pasquarello, Phys. Rev. Lett. 110, 095505, 2013), whose permittivity is the slab's own answer to a field in r²SCAN. With a hole the bands' fillings are held, with few or no empty bands, so VASP's warnings of too few bands and of their order are expected. The energy is minimised until a step gains under 3 meV, or for at most 16 steps (twice, if those still gain over 30), in PBEsol from the ground state's orbitals, and then in each other functional from the last one's. That aims at the state which grows out of the ground state, though where the hole pulls an empty level down, electrons can drift into it. HSE06 took one point of that mesh, plus r²SCAN's change from there to the whole mesh. Charges are Bader's, from critic2, and count the hole's own. They're only a rough guide to a shift, since a hole makes its atom's basin swell, and the border between two atoms of one element moves easily. So a species' gain of Bader electrons overstates what the hole draws from the slab, most of all where its atom is bonded to the surface. A bond here is a distance within about 0.4 Å of the sum of two covalent radii. For H that is 0.3 Å, so a line's fragment may be named without an H that bridges to the surface.", "scale": "The calculation gives only differences, so each functional is made to match one measured line of each element, which no shift depends on: Si 2p3/2 at 107.1 eV in SiH4 gas (our estimate from the 107.3 eV that Ozaki et al., 2016 give for Si 2p, which we take for the doublet's centre); I 3d5/2 at 627.56 eV in HI gas (as given by Beach, 1985); In 3d5/2 at 443.9 eV from the Fermi level in indium (as given by the X-Ray Data Booklet), with HSE06 made to match r²SCAN on InMe3 gas instead; P 2p3/2 at 137.04 eV in PH3 gas (our estimate from the 136.87 eV of Perry et al., 1974, on a later calibration). ", "known_errors": "Our lab check was on bare and ended faces of Si, Ge, diamond and SiC, small organic molecules on Si and Ge, and bare III–V faces. r²SCAN missed 31 measured shifts between two lines of one element in one sample by 0.12 eV on average, or 25% of their mean size (HSE06 by 0.12 eV and PBEsol by 0.14 eV), and by 0.6 at most, and had the right sign in 24 of the 25 of 0.2 eV or more. It missed 6 distances between lines of unlike elements by 0.17 eV on average, or 0.06% (HSE06 by 0.16 eV and PBEsol by 0.24 eV), and by 0.3 at most. In a change of those from one species or surface to another it missed by 0.23 eV, or 25% of the changes' mean size. That met our own marks. It had no case like this one, with such a species on this sort of substrate, so these values' errors may be larger. The scale of In is set in a metallic crystal, and carries over to other materials less well. On such scales r²SCAN's binding energies of gases were off from measurements by -0.1 to +0.1 eV for Sn, -1.2 to -0.3 eV for Ti, -1.1 to -0.3 eV for Cr, +0.3 to +0.4 eV for Fe and +0.2 to +0.9 eV for Co (at most 0.3%), and no other element was tested. A distance between such a line and another element's has that error too, and shifts between like compounds should be surer. On the molecules by which we chose the PAW files, r²SCAN's shifts differed on average from those of all-electron PySCF, whose whole core relaxes, by 0.18 eV for Si (7%; 6 molecules; 0.11 eV in the final-state part alone), 0.05 eV for I (1%; 3 molecules; 0.32 eV in the final-state part alone), 0.04 eV for In (2%; 3 molecules; 0.08 eV in the final-state part alone) and 0.25 eV for P (7%; 6 molecules; 0.10 eV in the final-state part alone). In tests on a few insulators and semiconductors, a line moved by 0.03 eV on average and 0.16 at most with the holes twice as far apart, at the same coverage (21 holes, in PBEsol); by 0.03 eV on average and 0.10 at most with a thicker slab (9 holes, in PBEsol); by 0.01 eV on average and 0.08 at most with a finer k-mesh (15 holes, in PBEsol); by 0.03 eV on average and 0.13 at most with a cutoff of 600 eV and exact projectors (9 holes, in r²SCAN). Between our thin slabs of one compound, the distance of the substrate's own lines from each other varies by up to about 0.4 eV (0.7 in SrTiO₃). No shift of a surface species from a free molecule was checked against measurements, and such a one also has the error of the face's vacuum level. The lines are for this coverage, and include the field of the species in the other cells. In three PBEsol tests outside metals, a quarter of the coverage moved a line by 0.14 to 0.37 eV, or 14 to 27% of the species' change to the vacuum level. A line also depends on its structure: bonds 0.02 Å shorter moved one molecule's Hf 4f by 0.22 eV.", "substrate": {"about": "Its own lines are of a hole on one atom near the clean slab's middle, which is only 4 Å under its outermost atoms, moved by their initial-state shifts to the mean of that element's atoms there.", "binding_energy_eV": {"In 3d5/2": {"r²SCAN": 449.21, "HSE06": 449.18, "PBEsol": 449.12}, "P 2p3/2": {"r²SCAN": 133.32, "HSE06": 133.34, "PBEsol": 133.51}}, "electronic_permittivity_in_the_slab's_middle_in_r²SCAN": 10.0, "change_of_the_vacuum_level_from_the_clean_face's_in_r²SCAN_eV": 0.12}, "lines": [{"line": "Si 2p3/2", "atom": "Si1", "which_is": "Si in H2ISi, bonded to 2 H and I, and to P of the surface", "atoms_like_it_with_itself": 1, "bond_lengths_ang": {"H": [1.48, 1.49], "I": [2.5], "surface P": [2.21]}, "height_over_the_clean_face's_outermost_heavy_atom_ang": 1.3, "binding_energy_eV": {"r²SCAN": 106.25, "HSE06": 106.29, "PBEsol": 106.12}, "shifts": [{"from": "free SiH2I2's Si bonded to 2 H and 2 I", "eV": {"r²SCAN": -1.78, "HSE06": -1.78, "PBEsol": -1.84}, "initial-state_part_in_r²SCAN_eV": 0.03, "final-state_part_in_r²SCAN_eV": -1.81}], "in_r²SCAN": {"bader_charge_without_and_with_the_hole_e": [2.31, 0.88], "species'_gain_of_bader_electrons_with_the_hole": 1.07, "correction_for_the_hole's_images_already_included_eV": 2.2}}, {"line": "I 3d5/2", "atom": "I2", "which_is": "I in H2ISi, bonded to Si, and to In of the surface", "atoms_like_it_with_itself": 1, "bond_lengths_ang": {"Si": [2.5], "surface In": [3.18]}, "height_over_the_clean_face's_outermost_heavy_atom_ang": 1.9, "binding_energy_eV": {"r²SCAN": 625.49, "HSE06": 625.46, "PBEsol": 625.44}, "shifts": [{"from": "free SiH2I2's I bonded to Si", "eV": {"r²SCAN": -1.15, "HSE06": -1.18, "PBEsol": -1.21}, "initial-state_part_in_r²SCAN_eV": 0.72, "final-state_part_in_r²SCAN_eV": -1.87}], "in_r²SCAN": {"bader_charge_without_and_with_the_hole_e": [-0.5, 0.09], "species'_gain_of_bader_electrons_with_the_hole": 0.34, "correction_for_the_hole's_images_already_included_eV": 2.26}}, {"line": "I 3d5/2", "atom": "I3", "which_is": "I, bonded to In of the surface", "atoms_like_it_with_itself": 1, "bond_lengths_ang": {"surface In": [2.72]}, "height_over_the_clean_face's_outermost_heavy_atom_ang": 2.1, "binding_energy_eV": {"r²SCAN": 623.79, "HSE06": 623.76, "PBEsol": 623.84}, "shifts": [{"from": "free SiH2I2's I bonded to Si", "eV": {"r²SCAN": -2.85, "HSE06": -2.89, "PBEsol": -2.81}, "initial-state_part_in_r²SCAN_eV": -0.96, "final-state_part_in_r²SCAN_eV": -1.89}], "in_r²SCAN": {"bader_charge_without_and_with_the_hole_e": [-0.49, 0.14], "species'_gain_of_bader_electrons_with_the_hole": 0.34, "correction_for_the_hole's_images_already_included_eV": 2.29}}, {"line": "In 3d5/2", "atom": "In4", "which_is": "surface In bonded to 3 P, and to I of the species", "atoms_like_it_with_itself": 2, "bond_lengths_ang": {"P": [2.52, 2.56, 2.66], "species I": [2.72]}, "height_over_the_clean_face's_outermost_heavy_atom_ang": -0.2, "binding_energy_eV": {"r²SCAN": 449.34, "HSE06": 449.31, "PBEsol": 449.25}, "shifts": [{"from": "the substrate's own line", "eV": {"r²SCAN": 0.13, "HSE06": 0.13, "PBEsol": 0.13}, "initial-state_part_in_r²SCAN_eV": -0.09, "final-state_part_in_r²SCAN_eV": 0.22}], "in_r²SCAN": {"bader_charge_without_and_with_the_hole_e": [0.97, 1.12], "range_of_the_like_atoms'_initial-state_shifts_from_this_one_eV": [0.0, 0.09], "correction_for_the_hole's_images_already_included_eV": 2.1}}, {"line": "P 2p3/2", "atom": "P5", "which_is": "surface P bonded to 3 In, and to Si of the species", "atoms_like_it_with_itself": 1, "bond_lengths_ang": {"In": [2.57, 2.59, 2.66], "species Si": [2.21]}, "height_over_the_clean_face's_outermost_heavy_atom_ang": -0.4, "binding_energy_eV": {"r²SCAN": 133.96, "HSE06": 133.98, "PBEsol": 134.08}, "shifts": [{"from": "the substrate's own line", "eV": {"r²SCAN": 0.64, "HSE06": 0.64, "PBEsol": 0.57}, "initial-state_part_in_r²SCAN_eV": 0.32, "final-state_part_in_r²SCAN_eV": 0.32}], "in_r²SCAN": {"bader_charge_without_and_with_the_hole_e": [-1.2, -1.13], "correction_for_the_hole's_images_already_included_eV": 2.08}}], "agreement_of_the_functionals": {"shifts_whose_sign_they_agree_on": 5, "shifts_whose_sign_they_disagree_on": 0, "their_mean_span": "0.06 eV, or 4% of the shifts' mean size"}, "clean_face's_top_atoms'_binding_energies_in_r²SCAN_eV": ["P bonded to 3 In, 0.0 Å deep: 133.15", "In bonded to 3 P, 0.7 Å deep: 449.51"], "structure": {"about": "In Å, with z along the outward normal. The atoms with lines are numbered, and the rest of the species and the slab's nearest atoms follow.", "cell_ang": [[12.486, 0.0, 0.0], [0.0, 11.772, 0.0], [0.0, 0.0, 22.0]], "atoms": ["Si1 0.00 0.00 0.00", "I2 2.07 1.26 0.60", "I3 2.17 -4.10 0.84", "In4 2.62 -2.78 -1.49", "P5 0.35 -1.41 -1.67", "H -0.39 -0.66 1.27", "H -0.99 1.06 -0.36", "P 4.53 -1.14 -1.26", "P 2.40 -4.30 -3.54", "In -1.94 -2.52 -1.98", "In 0.33 0.18 -3.72", "In -1.78 3.45 -1.94", "In 2.35 3.35 -1.78", "P -1.79 1.57 -3.62"]}, "run_times": ["the ground state of a slab in VASP, in PBEsol and then r²SCAN, with its answer to a field (65 atoms): 765 s on 16 vCPUs (AMD EPYC).", "the ground state of a slab in VASP, in PBEsol and then r²SCAN and then HSE06 (65 atoms): 1,496 s on 16 vCPUs (AMD EPYC).", "a core hole of a slab in VASP, in PBEsol and then r²SCAN, 5 runs (65 atoms): 342 to 534 s each on 16 vCPUs (AMD EPYC, Intel Xeon).", "a core hole of a slab in VASP, in PBEsol and then r²SCAN and then HSE06, 5 runs (65 atoms): 821 to 1,658 s each on 16 vCPUs (AMD EPYC, Intel Xeon)."]}